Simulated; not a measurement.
{"formula": "Ag10Si3S11", "space_group": "P-1", "property": "point defect", "of": {"defect": "S vacancy", "site": ["S", "2i", 0.285, 0.1564, 0.609]}, "method": {"name": "r²SCAN supercell at one k-point, searched from several starting structures in PBEsol, corrected for its size, and set against HSE06's band edges", "program": "VASP 6.6.1, with our DFT code for the band edges and the permittivity, and pydefect 0.10.1 for the correction", "known_error": "Seven anion vacancies' levels were 0.6 eV from measured ones on average; formation energies were 0.5 eV off for Schottky and Frenkel pairs, nearly all in halides, and a like calculation of neutral oxygen vacancies was 0.8 eV off."}, "notes": ["Only the nearest neighbours are listed, so longer bonds may be left out.", "The remaining notes are on the crystal's structure and ground state.", "r²SCAN puts Cu's and Ag's filled d levels too high, so such a compound's gap is typically 0.6 to 1.1 eV too narrow, and can close."], "caution": "Some of these results are doubtful; see the notes after them.", "values": {"host_band_gap_eV": 2.01, "stable_charges": [2, 0], "further_charges_may_be_stable": true, "transition_levels": [{"charges": "+2/0", "above_valence_band_eV": 0.52, "below_conduction_band_eV": 1.49}], "formation_energy_with_fermi_level_at_valence_band_top_eV": {"+2": 0.64, "+1": 1.54, "0": 1.68}, "formation_energy_with_fermi_level_in_mid_gap_eV": 1.68, "growth_for_these_energies": {"favours_the_defect": "most", "chemical_potentials_from_elements_at_0_K_eV": {"S": -0.55}, "in_equilibrium_with": ["elemental Ag", "solid SiS₂ from the Materials Project"]}, "opposite_growth": {"chemical_potentials_from_elements_at_0_K_eV": {"S": 0.0}, "in_equilibrium_with": ["elemental S"], "adds_to_formation_energy_eV": 0.55}, "capture_of_a_carrier": {"charge_before": 2, "captures": "electron", "zero_phonon_line_eV": 1.11, "relaxation_energy_eV": 0.57, "mean_phonon_energy_meV": 28, "huang_rhys_factor": null, "classical_barrier_to_nonradiative_capture_eV": 0.13, "emission_peak_if_radiative_eV": 0.54, "emission_width_at_300_K_eV": 0.42}}, "structure": {"cell": {"a": 6.433, "b": 12.389, "c": 13.569, "alpha": 68.7, "beta": 80.06, "gamma": 79.15}, "sites": [["Ag", "2i", 0.0087, 0.2668, 0.3129], ["Ag", "2i", 0.0588, 0.687, 0.4706], ["Ag", "2i", 0.1143, 0.9625, 0.6534], ["Ag", "2i", 0.2051, 0.5852, 0.0357], ["Ag", "2i", 0.2349, 0.4007, 0.8316], ["Ag", "2i", 0.2864, 0.8375, 0.1225], ["Ag", "2i", 0.2851, 0.3615, 0.6297], ["Ag", "2i", 0.3278, 0.0234, 0.9009], ["Ag", "2i", 0.3916, 0.9674, 0.2989], ["Ag", "2i", 0.3367, 0.7308, 0.8108], ["Si", "2i", 0.1938, 0.1793, 0.0639], ["Si", "2i", 0.3024, 0.5137, 0.3021], ["Si", "2i", 0.4845, 0.2094, 0.4604], ["S", "2i", 0.0168, 0.5258, 0.6647], ["S", "2i", 0.0312, 0.3285, 0.1049], ["S", "2i", 0.1053, 0.0175, 0.1782], ["S", "2i", 0.1111, 0.2021, 0.911], ["S", "2i", 0.1945, 0.8639, 0.5141], ["S", "2i", 0.285, 0.1564, 0.609], ["S", "2i", 0.3232, 0.6796, 0.3084], ["S", "2i", 0.3954, 0.1718, 0.3365], ["S", "2i", 0.4704, 0.4962, 0.1577], ["S", "2i", 0.4705, 0.8186, 0.9456], ["S", "2i", 0.4819, 0.3963, 0.4295]], "relaxed_in": "r²SCAN", "starting_structure": "a calculated one from the Materials Project"}, "ground_state": {"method": "r²SCAN", "program": "our DFT code", "energy_above_hull_meV_per_atom": 0, "magnetic_order": "none"}, "notes_on_the_results": {"notes": ["Charges from +2 to 0 were calculated, in a supercell of 96 atoms whose images lie 12.8 Å apart. There, at one mean-value k-point, away from Γ, VASP relaxed eight defect structures with PBEsol, and then, with r²SCAN, the best at each charge that the defect held. A relaxation stops, often at its first step in the second functional, once it is predicted to gain under 4 meV more in the first or 8 meV in the second, and that gain is counted. One that runs out of steps may have up to 50 meV left. The size correction (after Kumagai and Oba) uses a static permittivity of 11.3 to 14.7 by axis. Of three sites it is on the one that is lowest at a charge of +2, by 0.54 and 0.84 eV in PBEsol. Its other charges were started only there, and on another site its levels may differ. Of the eleven sites that S has, only three were calculated.", "Aligned by the mean electrostatic potential, HSE06's valence-band top lies 0.48 eV below r²SCAN's, and its conduction-band bottom 0.15 eV above r²SCAN's, whose gap is 1.38 eV with the supercell's settings. Unless it is said below, a deep level stays put while those edges move, so its depth changes by that edge's shift.", "The level (+2/0) takes more than one electron at once (negative U), and there the charge +1 lies 0.38 eV higher.", "At a charge of +2, its nearest Si (at first 2.15 Å away) moves about 0.9 Å outwards, and its nearest Ag (at first 2.56 Å away) moves about 0.65 Å outwards. At a charge of 0, one Ag atom nearby moves 1.5 Å towards the site, and then has 1 Si at 2.58 Å, 2 S at 2.74 to 2.87 Å and 3 Ag at 2.85 to 2.98 Å, while one other Ag atom moves 1.2 Å towards the site.", "At a charge of +2 the defect can capture an electron from the conduction-band bottom, which frees 1.11 eV. The atoms then move, by 7.8 amu^½ Å in mass-weighted distance, and give 0.57 eV to phonons, so the emission peaks at 0.54 eV. Of that relaxation, 0.11 eV is the correction for the cell's size, mostly for the ions' polarisation beyond it. The motion and its forces are only those within the cell. By the forces that set off that motion, the phonons' mean energy is 28 meV, and so the Huang–Rhys factor is 21. That makes the band 0.30 eV wide at half its height in the cold, and 0.42 eV at 300 K. The two states' parabolas cross 0.13 eV up, which is the classical barrier to capture without light. Any error in HSE06's gap passes into these energies. This capture is at the level (+2/+1), 0.90 eV above the valence-band top and 1.11 eV below the conduction-band bottom. That isn't among the levels above, since the state at a charge of +1 misses being stable by 0.38 eV where it comes nearest. In that state, with one unpaired electron and 74% of the atoms' spin on three S, one Si and two Ag, one Si atom nearby moves 1.1 Å away from the site, and then has 3 S at 2.08 to 2.18 Å and 1 Ag at 2.54 Å. Stiff modes rule the phonons' mean energy, and far softer ones the atoms' motion, so that Huang–Rhys factor can't be trusted. In our tests in GaN, this method's emission peaks were 0.15 to 0.9 eV too low.", "No run was made at a negative charge, since the search stops where PBEsol shows no level of the defect's own for more electrons, so such a state isn't ruled out.", "A separate search, for the crystal's doping limits, found this defect lower, with a formation energy at the valence-band top of 3.22 eV at a charge of −1 and 4.86 eV at −2, though perhaps on another site. So a stable charge or a level may be missing or wrong here.", "The remaining notes are on the crystal's structure and ground state.", "The crystal's relaxation moved far from the starting structure."]}, "run_times": {"this_property": ["Our DFT code, r²SCAN single point (48 atoms, 12 k-points): 7 s on 16 vCPUs (AMD EPYC).", "Our DFT code, HSE06 single point with band energies (48 atoms, 6 k-points, bands at 1 k-point): 4.8 min on 32 vCPUs (Intel Xeon).", "Our DFT code, r²SCAN single point with band energies (48 atoms, 30 k-points, bands at 4 k-points): 61 s on 16 vCPUs (Intel Xeon).", "Our DFT code, r²SCAN DFPT Γ-point phonons, permittivity and Born charges with their ground state (48 atoms, 24 k-points, further k-points of its own for the field's response): 38 min on 16 vCPUs (Intel Xeon).", "Our DFT code, r²SCAN DFPT Γ-point phonons with their ground state (48 atoms, 72 k-points): 70 min on 16 vCPUs (Intel Xeon).", "pydefect, finite-size charge corrections, 10 runs: 2 to 3 s each on 4 vCPUs, summing to 21 s.", "Its runs, timed or not, include those on the perfect crystal, and any on an element, but not those behind its hull of competing phases."]}}